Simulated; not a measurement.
{"material": "GaN with Mg on 8.33% of the cation sites and Zr on 8.33% of the cation sites, as a (0001) film at 0% biaxial strain", "series": ["GaN with 4 Mg on cation sites and 4 X on cation sites, in a cell of 48 formula units, as a film at 0% strain: the element X changes", "GaN with 4 X on cation sites and 4 Zr on cation sites, in a cell of 48 formula units, as a film at 0% strain: the element X changes", "GaN with n Mg on cation sites and n Zr on cation sites, in a cell of 48 formula units, as a film at 0% strain: the number n changes", "GaN with 4 Mg on cation sites and 4 Zr on cation sites, in a cell of 48 formula units, as a film: the strain changes"], "method": "Plane-wave PAW DFT in our DFT code, with static nuclei, in a neutral periodic cell of 48 formula units, Ga40Mg4Zr4N48. Structures were searched with the learned potential PET-MAD, which also proposed the steps, and relaxed on r²SCAN+rVV10's forces at the k-point (¼, ¼, ¼). Values in r²SCAN, PBEsol and LDA are each relaxed again in that functional, on its own lattice, and HSE06's are single points on the r²SCAN+rVV10 structures. Energies, gaps and charges are taken on four k-points that include Γ, after a search for lower electronic states, which also tries spin in the main method, and in the others if the gap is narrow. A gap is between the last filled and the first empty level there, a defect's included. The smooth cutoff is centred at 570 eV, or 510 eV in HSE06. The film is a bulk cell with no surfaces, whose plane is held at this strain from the same composition's stress-free wurtzite phase (positive is tensile). Its height is free. The cations are in one fixed quasi-random arrangement. Coordinations are Hoppe's effective ones, with their weighted bond lengths. The layered structure is the wurtzite's own cell, relaxed with each column's mean buckling held at zero, so it needn't be a minimum. Two cells' levels are lined up by the mean electrostatic potential at their N atoms. There is no vibrational, surface or interface energy.", "known_errors": ["The checks against measurements give mean differences, for r²SCAN+rVV10 unless another method is named. Our marks were set beforehand. A value's is in brackets, and changes between compositions or stresses have to be within 50% of their size, with 80% going the right way.", "The lattice constant a, against AlScN and GaScN films: 0.8% off on 13 values (mark 1%); the changes are 31% off; 9 of 9 go the right way. This met our marks.", "The ratio c/a, against AlScN, AlBN, GaScN and ZnMgO films: 0.9% off on 20 values (mark 1.5%); the changes are 33% off; 12 of 12 go the right way. This met our marks.", "The HSE06 gap, against AlScN, AlBN, AlYN and ZnMgO films: 12% off on 13 values (mark 10%); the changes are 39% off; 7 of 8 go the right way. This missed our marks.", "The dopant's share past which rock salt is lower than wurtzite, against where it first appears in films: 33% off on 4 values (mark 25%). This missed our marks. It's 49% against 35 to 40% in AlScN, 37% against 58% in ZnMgO, and 19% against 30% in AlCrN.", "Other dopants weren't checked, nor the effects of vacancies or strain.", "VASP's r²SCAN+rVV10 differs by 1% on 7 energies (of 339 meV per formula unit on average).", "In undoped crystals, on 33 energies (of 350 meV per formula unit on average), the differences from the RPA are 3% for r²SCAN+rVV10, 5% for r²SCAN, 9% for PBEsol, 6% for LDA and 4% for HSE06.", "A doped cell's stress-free phases are searched twice, the second time harder. So a lower form may remain.", "Another quasi-random arrangement of the dopants changed 36 energies between phases by 5% on average, and 27 meV per formula unit at most."], "energy_over_the_wurtzite_phase_meV_per_formula_unit": {"layered hexagonal (held flat)": {"r²SCAN+rVV10": 433.9, "r²SCAN": 430.4, "PBEsol": 412.0, "LDA": 431.2, "HSE06": 435.1, "methods_agree_on_the_sign": "yes"}}, "lowest_of_these": {"r²SCAN+rVV10": "wurtzite", "r²SCAN": "wurtzite", "PBEsol": "wurtzite", "LDA": "wurtzite", "HSE06": "wurtzite"}, "changes": {"from": "GaN with Mg on 8.33% of the cation sites and Zr on 8.33% of the cation sites, stress-free", "the layered hexagonal (held flat) phase's energy over the wurtzite phase's, in meV per formula unit": {"r²SCAN+rVV10": 95.3, "r²SCAN": 84.3, "PBEsol": 92.5, "LDA": 101.0, "HSE06": 94.6, "methods_agree_on_the_sign": "yes"}, "the wurtzite phase's gap, in eV": {"r²SCAN+rVV10": 0.0, "r²SCAN": 0.0, "PBEsol": 0.0, "LDA": 0.0, "HSE06": 0.0, "methods_agree_on_the_sign": "too close to tell"}, "the wurtzite phase's last filled and first empty levels, in eV": {"HSE06": [0.0, 0.0]}}, "phases": {"wurtzite": {"search": "PET-MAD relaxed 17 starts, of which 17 kept this phase, and r²SCAN+rVV10 refined 1.", "r²SCAN+rVV10": {"a_A": 3.232, "c_A": 5.192, "c_over_a": 1.606, "mean_u": 0.3808, "least_and_most_buckling_of_a_column_A": [0.45, 0.67], "volume_per_cation_site_A3": 23.49, "by_element": {"Ga": {"coordination": 4.0, "bond_A": 1.95, "bader_charge_e": 1.66}, "Mg": {"coordination": 4.0, "bond_A": 2.059, "bader_charge_e": 1.7}, "Zr": {"coordination": 4.0, "bond_A": 2.06, "bader_charge_e": 2.3}, "N": {"coordination": 3.9, "bond_A": 1.966, "bader_charge_e": -1.71}}, "mean_stress_in_the_plane_GPa": 0.0}, "r²SCAN": {"a_A": 3.239, "c_A": 5.204}, "PBEsol": {"a_A": 3.237, "c_A": 5.201}, "LDA": {"a_A": 3.207, "c_A": 5.155}, "gap_eV": {"r²SCAN+rVV10": 2.29, "r²SCAN": 2.29, "PBEsol": 1.82, "LDA": 2.02, "HSE06": 3.13}}, "layered hexagonal (held flat)": {"r²SCAN+rVV10": {"a_A": 3.232, "c_A": 4.97, "c_over_a": 1.538, "mean_u": 0.5, "least_and_most_buckling_of_a_column_A": [0.0, 0.0], "volume_per_cation_site_A3": 22.48, "by_element": {"Ga": {"coordination": 3.1, "bond_A": 1.861, "bader_charge_e": 1.69}, "Mg": {"coordination": 3.5, "bond_A": 1.99, "bader_charge_e": 1.7}, "Zr": {"coordination": 3.9, "bond_A": 2.032, "bader_charge_e": 2.32}, "N": {"coordination": 3.2, "bond_A": 1.88, "bader_charge_e": -1.74}}, "mean_stress_in_the_plane_GPa": -18.2}, "r²SCAN": {"a_A": 3.239, "c_A": 5.019}, "PBEsol": {"a_A": 3.237, "c_A": 4.978}, "LDA": {"a_A": 3.207, "c_A": 4.923}, "gap_eV": {"r²SCAN+rVV10": 2.07, "r²SCAN": 2.04, "PBEsol": 1.59, "LDA": 1.82, "HSE06": 2.87}, "last_filled_and_first_empty_levels'_shifts_from_the_wurtzite_phase_eV": {"HSE06": [0.48, 0.23]}}}, "r²SCAN+rVV10_structure_of_the_wurtzite_phase": {"cell_A": [[9.697, 0.0, 0.0], [0.0, 11.197, 0.0], [0.0, 0.0, 10.385]], "fractional_positions": {"Ga": "0.9991 0.9994 0.9981; 0.1664 0.2467 0.9981; 0.0020 0.1619 0.2514; 0.1644 0.4081 0.2499; 0.9995 0.9986 0.5021; 0.1649 0.2442 0.5026; 0.9998 0.1658 0.7499; 0.1658 0.4132 0.7507; 0.0047 0.5021 0.9947; 0.1607 0.7552 0.9946; 0.0013 0.6719 0.2545; 0.1631 0.9245 0.2530; 0.9969 0.5005 0.5071; 0.1618 0.7581 0.5050; 0.0011 0.6686 0.7483; 0.1666 0.9193 0.7496; 0.3334 0.9998 0.9982; 0.5015 0.2487 0.9985; 0.3322 0.1672 0.2509; 0.5005 0.4038 0.2510; 0.5017 0.2423 0.5036; 0.3348 0.1627 0.7500; 0.3335 0.4932 0.9993; 0.4998 0.7555 0.9900; 0.5016 0.9290 0.2546; 0.5023 0.7584 0.5084; 0.4979 0.9190 0.7500; 0.8320 0.2456 0.9936; 0.6658 0.1595 0.2521; 0.6684 0.9982 0.5030; 0.8333 0.2454 0.5055; 0.6648 0.1658 0.7505; 0.8341 0.4167 0.7531; 0.6624 0.4987 0.9906; 0.8381 0.7534 0.9936; 0.8350 0.9236 0.2523; 0.6714 0.4986 0.5111; 0.8364 0.7529 0.5062; 0.6686 0.6690 0.7495; 0.8352 0.9179 0.7514", "Mg": "0.3327 0.0020 0.4995; 0.5003 0.4120 0.7510; 0.3314 0.6685 0.7580; 0.6669 0.0002 0.9964", "Zr": "0.3276 0.6707 0.2288; 0.3324 0.4983 0.4967; 0.8370 0.4122 0.2446; 0.6689 0.6732 0.2483", "N": "0.9992 0.0020 0.1875; 0.1632 0.2471 0.1874; 0.9980 0.1650 0.4394; 0.1527 0.4113 0.4374; 0.9991 0.0021 0.6892; 0.1656 0.2480 0.6905; 0.0000 0.1661 0.9384; 0.1663 0.4140 0.9405; 0.0107 0.5069 0.1863; 0.1525 0.7610 0.1858; 0.9990 0.6646 0.4413; 0.1577 0.9159 0.4364; 0.0002 0.4995 0.6934; 0.1596 0.7550 0.6896; 0.0008 0.6656 0.9375; 0.1654 0.9189 0.9400; 0.3315 0.0018 0.1902; 0.5024 0.2435 0.1892; 0.3322 0.1775 0.4352; 0.5142 0.4116 0.4393; 0.3313 0.9992 0.6955; 0.4996 0.2402 0.6870; 0.3331 0.1672 0.9410; 0.4979 0.4157 0.9484; 0.3332 0.4863 0.1984; 0.5019 0.7648 0.1839; 0.3331 0.6774 0.4332; 0.5084 0.9154 0.4387; 0.3247 0.4968 0.6871; 0.5065 0.7527 0.6921; 0.3301 0.6641 0.9672; 0.4922 0.9153 0.9364; 0.6691 0.9991 0.1945; 0.8341 0.2394 0.1862; 0.6698 0.1650 0.4403; 0.8342 0.4150 0.4436; 0.6694 0.9995 0.6911; 0.8340 0.2511 0.6918; 0.6663 0.1743 0.9359; 0.8356 0.4176 0.9467; 0.6585 0.4974 0.1858; 0.8434 0.7563 0.1862; 0.6686 0.6652 0.4463; 0.8345 0.9153 0.4407; 0.6749 0.5037 0.6944; 0.8351 0.7511 0.6916; 0.6680 0.6676 0.9439; 0.8415 0.9137 0.9365"}}, "run_times": ["one phase's search with PET-MAD, and its r²SCAN+rVV10 relaxations in our DFT code, 2 runs (96 atoms): 169 to 223 s each on 8 vCPUs (AMD EPYC).", "one phase's r²SCAN+rVV10 relaxations in our DFT code as a clamped film, with starts and steps from PET-MAD (96 atoms): 185 s on 8 vCPUs (Intel Xeon).", "one route's r²SCAN+rVV10 relaxations and elastic bands in our DFT code, with starts and steps from PET-MAD (96 atoms): 1,064 s on 8 vCPUs (AMD EPYC 9755).", "r²SCAN+rVV10 single points in our DFT code, with a search for lower electronic states and Bader charges (96 atoms): 560 s on 8 vCPUs (AMD EPYC 9755).", "the phases, bands and saddle relaxed again in r²SCAN, in our DFT code, with steps from PET-MAD (96 atoms): 647 s on 8 vCPUs (AMD EPYC 9755).", "r²SCAN single points in our DFT code, with a search for lower electronic states (96 atoms): 309 s on 8 vCPUs (AMD EPYC 9755).", "the phases, bands and saddle relaxed again in PBEsol, in our DFT code, with steps from PET-MAD (96 atoms): 529 s on 8 vCPUs (AMD EPYC 9755).", "PBEsol single points in our DFT code, with a search for lower electronic states (96 atoms): 72 s on 8 vCPUs (AMD EPYC 9755).", "the phases, bands and saddle relaxed again in LDA, in our DFT code, with steps from PET-MAD (96 atoms): 483 s on 8 vCPUs (AMD EPYC 9755).", "LDA single points in our DFT code, with a search for lower electronic states (96 atoms): 117 s on 8 vCPUs (AMD EPYC 9755).", "HSE06 single points in our DFT code, with a search for lower electronic states (96 atoms): 31 s on one H100."]}